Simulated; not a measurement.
{"formula": "Ca2Ta2O7", "space_group": "C2/m", "property": "point defect", "of": {"defect": "W on Ta's site"}, "method": {"name": "DD-RSH-CAM supercell at one k-point, with the atoms held where r²SCAN left them after a search in PBEsol, and corrected for its size", "program": "VASP 6.6.1, with our DFT code for the band gap and the permittivities, and pydefect 0.10.1 for the correction", "known_error": "Seventeen donors' levels were 0.19 eV from measured ones on average, but the six deeper than 0.1 eV were 0.4 off and the worst 1.7."}, "notes": ["Charges from +1 to −3 were calculated, in a supercell of 66 atoms whose images lie 9.7 Å apart. There, at one mean-value k-point, away from Γ, VASP relaxed 20 defect structures with PBEsol, and then, with r²SCAN, the best at each charge that the defect held. A relaxation stops, often at its first step in the second functional, once it is predicted to gain under 4 meV more in the first or 8 meV in the second, and that gain is counted. One that runs out of steps may have up to 50 meV left. The size correction (after Kumagai and Oba) uses a static permittivity of 6.7 to 14.2 by axis.", "VASP then ran DD-RSH-CAM on five of the defect's structures and on the perfect cell, with the atoms held. Those are the states that were stable in r²SCAN or might become so, with any other spin that lay lowest in PBEsol but that neither of the two could hold, and the hybrid hasn't tested any other charge. The valence-band top is the perfect cell's highest level, moved by r²SCAN's step from its k-point to the true top, and the gap of 8.4 eV is DD-RSH-CAM's by our DFT code. These values leave out spin–orbit coupling, which narrows the ground state's gap by 0.05 eV. DD-RSH-CAM's share of exact exchange falls from 100% at short range to 31% at long range, which is the inverse of the crystal's electronic permittivity, and is half way between at 0.4 Å. Where a band edge is made of d levels whose shell isn't full, DD-RSH-CAM's gap can be far too wide: by 1 to 3 eV in the monoxides from MnO to NiO (Liu et al., 2020, J. Phys.: Condens. Matter 32, 015502). In our tests it is 0.7 eV too wide in TiO₂, whose shell is empty, and in LiCoO₂, whose cobalt has no moment, it is 6.5 eV where HSE06 gives 4.2.", "Where W has a partly filled d or f shell, its levels are less sure, since its structures and spins come from semilocal functionals, and a hybrid too can misplace such a shell.", "Each charge's spin was chosen at a k-point that splits degenerate levels, and in PBEsol unless another came close there, so a higher one may be the true one. Only the nearest neighbours are listed, so longer bonds may be left out.", "Spin–orbit coupling is left out, though it is strong in the 5d shell of W, so any level or spin that involves that shell is less sure.", "The remaining notes are on the crystal's structure and ground state.", "In a wide-gap oxide of Ti, V, Nb, Ta, Mo or W, the gap in r²SCAN is typically 0 to 15% below the measured edge of absorption, by our tests."], "caution": "Some of these results are doubtful; see the notes after them.", "values": {"host_band_gap_eV": 8.38, "stable_charges": [1, 0, -1, -2], "transition_levels": [{"charges": "+1/0", "above_valence_band_eV": 5.13, "below_conduction_band_eV": 3.25}, {"charges": "0/-1", "above_valence_band_eV": 7.01, "below_conduction_band_eV": 1.37}, {"charges": "-1/-2", "above_valence_band_eV": 7.02, "below_conduction_band_eV": 1.36}]}, "structure": {"cell": {"a": 6.709, "b": 9.698, "c": 5.514, "beta": 100.68}, "sites": [["Ca", "4g", 0, 0.3122, 0], ["Ta", "4i", 0.255, 0, 0.3906], ["O", "2c", 0, 0, 0.5], ["O", "4i", 0.4345, 0, 0.707], ["O", "8j", 0.2265, 0.1588, 0.2055]], "relaxed_in": "r²SCAN", "starting_structure": "a calculated one from the Alexandria database"}, "ground_state": {"method": "r²SCAN", "program": "our DFT code", "energy_above_hull_meV_per_atom": 58, "magnetic_order": "none"}, "notes_on_the_results": {"notes": ["As the Fermi level rises through the gap, the defect's charge goes from +1 to 0, then −1, then −2. (+1/0) lies 5.13 eV above the valence-band top and 3.25 eV below the conduction-band bottom. (0/−1) lies 7.01 eV above the valence-band top and 1.37 eV below the conduction-band bottom. (−1/−2) lies 7.02 eV above the valence-band top and 1.36 eV below the conduction-band bottom.", "Counting from the valence-band top, the study from r²SCAN's energies, in HSE06's gap of 6.2 eV, has (+1/0) at 4.15 eV; (0/−1) at 5.18 eV; (−1/−2) at 5.72 eV. That puts (+1/0) 2.10 eV, (0/−1) 1.07 eV and (−1/−2) 0.52 eV below HSE06's conduction-band bottom.", "At a charge of +1, it has 4 O at 1.78 to 1.84 Å, where Ta had 4 O at 1.84 to 1.93 Å. At a charge of 0, with one unpaired electron and 91% of the atoms' spin on one W, it has 5 O at 1.81 to 2.18 Å, where Ta had 5 O at 1.84 to 2.25 Å. At a charge of −1, it has 5 O at 1.82 to 2.14 Å, where Ta had 5 O at 1.84 to 2.25 Å, and lies 0.3 Å off the site. At a charge of −2, with one unpaired electron and 82% of the atoms' spin on one W, it has 5 O at 1.88 to 2.20 Å, where Ta had 5 O at 1.84 to 2.25 Å, and lies 0.3 Å off the site.", "At a charge of −3, DD-RSH-CAM leaves a force of 1.8 eV/Å, net of any in the perfect cell, on an atom of a localised state that misses being stable by 0.44 eV, so that state might gain up to some tenths of an eV by relaxing.", "The charge −1 is stable by only 0.01 eV, which is within this method's error, so it may not be stable at all. In the study in r²SCAN, the last electron at a charge of −2 is bound hardly more deeply, if at all, than one that traps itself in the perfect crystal, which gains 0.74 eV with its self-interaction avoided. So it may belong or pass to the host, and that charge may not be stable.", "The remaining notes are on the crystal's structure and ground state.", "The crystal lies 58 meV per atom above another structure of this formula, one built by analogy with a form of Ca₂Nb₂O₇, in space group P2_1.", "Another structure of this formula, a measured one (COD 1001177) in space group Fd-3m, lies 42 meV per atom below the crystal."]}, "run_times": {"this_property": ["Our DFT code, r²SCAN DFPT permittivity and Born charges with their ground state (11 atoms, 60 k-points, further k-points of its own for the field's response): 9 s on 16 vCPUs (AMD EPYC).", "Our DFT code, RPA@r²SCAN dielectric matrix at one q-point with its ground state (11 atoms, 3 k-points, 735 empty bands, 150 eV screening cutoff): 9 s on 16 vCPUs (AMD EPYC).", "Our DFT code, DD-RSH-CAM single point (11 atoms, 30 k-points): 27 s on 16 vCPUs (AMD EPYC).", "Our DFT code, DD-RSH-CAM's screened stand-in single point with band energies (11 atoms, 30 k-points, bands at 7 k-points): 97 s on 16 vCPUs (Intel Xeon).", "Our DFT code, r²SCAN single point (11 atoms, 60 k-points): 6 s on 4 vCPUs (AMD EPYC).", "Our DFT code, HSE06 single point with band energies (11 atoms, 30 k-points, bands at 7 k-points): 57 s on 16 vCPUs (AMD EPYC).", "Our DFT code, r²SCAN single point with band energies (11 atoms, 135 k-points, bands at 4 k-points): 7 s on 4 vCPUs (AMD EPYC).", "Our DFT code, r²SCAN DFPT Γ-point phonons, permittivity and Born charges with their ground state (11 atoms, 60 k-points, further k-points of its own for the field's response): 20 s on 16 vCPUs (AMD EPYC).", "pydefect, finite-size charge corrections, 26 runs: 2 to 3 s each on 4 vCPUs, summing to 70 s.", "Its runs, timed or not, include those on the perfect crystal, and the semilocal search for the defect's structures."]}}